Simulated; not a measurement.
{"formula": "Sr5InGa5", "space_group": "P-6m2", "property": "relaxed structure and formation energy", "method": {"name": "r²SCAN", "program": "dft", "known_error": "On alloys and other crystals with few anions or none in our tests, it missed measured formation enthalpies by 0.05 eV per atom and volumes by 1.5% on average. Its competing phases and elements may have used any of our builds. Put on one zero, their energies agreed within 0.13 meV per atom in nine of ten, but about one magnetic run in fifty ended in another state."}, "notes": ["A learned potential took the relaxation's first steps, and DFT finished it. No distortion of lower symmetry was looked for, except any that an order of spins or orbitals brings, so the crystal may be unstable against one.", "The hull is built from a list of measured and predicted phases of these elements, in the same method. Most of those were relaxed by a learned potential and then loosely by DFT, which in a few left the potential's cell as it was.", "The states at the Fermi level are averaged over about 0.1 eV.", "A label such as Sr1 counts that element's sites, in the structure's order.", "The formation energy is relative to fcc Sr (ferromagnetic in r²SCAN, unlike the real metal; the moments lower that metal by about 8 meV per Sr atom), tetragonal In and α-Ga.", "Our list of phases has no other structure of this formula, so none was compared."], "structure": {"cell": {"a": 5.81, "c": 10.538}, "sites": [["Sr", "1a", 0, 0, 0], ["Sr", "2h", "1/3", "2/3", 0.3314], ["Sr", "2i", "2/3", "1/3", 0.1981], ["In", "1c", "1/3", "2/3", 0], ["Ga", "2g", 0, 0, 0.3119], ["Ga", "3k", 0.8228, 0.1772, 0.5]], "relaxed_in": "r²SCAN", "before_relaxation": {"source": "a calculated one from the Alexandria database", "space_group": "P-6m2", "cell": {"a": 5.882, "c": 10.541}, "sites": [["Sr", "1a", 0, 0, 0], ["Sr", "2h", "1/3", "2/3", 0.3322], ["Sr", "2i", "2/3", "1/3", 0.1981], ["In", "1c", "1/3", "2/3", 0], ["Ga", "2g", 0, 0, 0.311], ["Ga", "3k", 0.8218, 0.1782, 0.5]]}}, "values": {"formation_energy_eV_per_atom": -0.492, "energy_above_hull_meV_per_atom": 49, "cohesive_energy_eV_per_atom": 2.82, "band_gap_eV": 0.0, "states_at_fermi_level_per_eV_per_atom": 0.59, "unenhanced_sommerfeld_coefficient_mJ_per_K2_per_mol_of_atoms": 1.39, "density_g_per_cm3": 4.86, "volume_Å3_per_atom": 28.0, "magnetic_order": "none", "dimensions_of_bonding": 3, "is_polar": false, "nearest_neighbours_Å": {"Ga–Ga": 2.67, "Sr–Ga": 3.29, "Sr–In": 3.35}, "neighbours": {"Sr1": "2 Ga at 3.29 Å, 3 In at 3.35 Å and 6 Sr at 3.95 Å", "Sr2": "9 Ga (3 at 3.36 and 6 at 3.41 Å), 1 In at 3.49 Å and 4 Sr (1 at 3.55 and 3 at 3.64 Å)", "Sr3": "6 Ga (3 at 3.55 and 3 at 3.56 Å), 7 Sr (3 at 3.64, 3 at 3.95 and 1 at 4.17 Å) and 3 In at 3.95 Å", "In": "11 Sr (3 at 3.35, 2 at 3.49 and 6 at 3.95 Å)", "Ga1": "3 Ga at 2.67 Å and 7 Sr (1 at 3.29, 3 at 3.36 and 3 at 3.56 Å)", "Ga2": "6 Ga (2 at 2.67, 2 at 2.72 and 2 at 3.09 Å) and 6 Sr (4 at 3.41 and 2 at 3.55 Å) [icosahedron]"}, "lowest_mixture_of_other_formulas": [{"formula": "Sr8Ga7", "space_group": "P2_13", "share_of_atoms": 0.455, "formation_energy_eV_per_atom": -0.481, "structure_is_from": "the Materials Project"}, {"formula": "SrGa2", "space_group": "P6/mmm", "share_of_atoms": 0.364, "formation_energy_eV_per_atom": -0.602, "structure_is_from": "the Materials Project"}, {"formula": "SrIn", "space_group": "Fdd2", "share_of_atoms": 0.182, "formation_energy_eV_per_atom": -0.564, "structure_is_from": "the Materials Project"}], "energy_above_that_mixture_meV_per_atom": 49}, "notes_on_the_results": {"notes": ["No lower state came from starting with parallel or opposed spins."]}, "run_times": {"relaxation_and_ground_state": ["The learned potential PET-MAD, first guess at the structure, which DFT may not use (11 atoms): 12 s on 4 vCPUs (AMD EPYC).", "r²SCAN single point, 5 runs (11 atoms): from 13 s (144 k-points, light settings) to 33 s (144 k-points, spin-polarised, light settings) on 4 vCPUs (AMD EPYC), summing to 2.0 min.", "r²SCAN single point, 3 runs (22 atoms, 72 k-points, spin-polarised, light settings): 15 to 28 s each on 16 vCPUs (AMD EPYC), summing to 65 s.", "r²SCAN relaxation (11 atoms, 196 k-points, 4 steps): 13 s on 16 vCPUs (AMD EPYC).", "r²SCAN single point with band energies (11 atoms, 196 k-points, bands at 90 k-points): 14 s on 16 vCPUs (AMD EPYC).", "Together these used 33 vCPU-minutes."]}}